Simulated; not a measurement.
{"formula": "Ba2GaPuS5", "space_group": "Cmc2_1", "property": "altermagnetism and spin splitting", "method": {"name": "r²SCAN+rVV10", "program": "dft", "known_error": "Its classing of a given order agreed with a second analysis for all 137 antiferromagnets in our tests, so it is as sure as the calculated order and structure."}, "notes": ["These values belong to the calculated collinear order, which may well not be the real one, and another order would have others.", "The values leave out spin–orbit coupling.", "The remaining notes are on the crystal's structure and ground state.", "A partly filled 5f shell has several states in r²SCAN, and a calculation can end in one that is up to 0.1 eV per atom above the lowest, with another gap and another ranking of the magnetic orders.", "The moments on plutonium are the spins alone, without the orbital moment, which opposes the spin and is usually as large or larger. The real moments on plutonium, and their order, may be quite different, or they may vanish. With five 5f electrons plutonium's real moment is about 1 μB at most, and with six it is zero, so a larger spin here doesn't mean a larger real moment.", "r²SCAN puts the filled 5f levels of plutonium too high and the empty ones too low, so the real gap may be much wider than r²SCAN's.", "The ground state's band edges weren't searched for again with spin–orbit coupling, so its gap with that may be too wide. The ground state's two gaps alone don't show whether spin–orbit coupling has inverted the bands.", "With spin–orbit coupling a gap in r²SCAN+rVV10 is usually too narrow, unless the bands are inverted, so it needn't be nearer the real one than the gap without.", "r²SCAN+rVV10 can choose the wrong magnetic order, or give one to a crystal that really has none."], "caution": "Some of these results are doubtful; see the notes after them.", "structure": {"cell": {"a": 4.094, "b": 18.024, "c": 12.912}, "sites": [["Ba", "4a", 0, 0.1173, 0], ["Ba", "4a", 0, 0.1289, 0.3538], ["Ga", "4a", 0, 0.4454, 0.2609], ["Pu", "4a", 0, 0.2002, 0.6571], ["S", "4a", 0, 0.0377, 0.6657], ["S", "4a", 0, 0.2967, 0.015], ["S", "4a", 0, 0.3207, 0.3086], ["S", "4a", 0, 0.3485, 0.6744], ["S", "4a", 0, 0.4961, 0.9119]], "relaxed_in": "r²SCAN+rVV10", "starting_structure": "a calculated one from the Alexandria database"}, "values": {"is_altermagnet": false, "largest_spin_moment_within_a_sphere_μB": 4.65}, "ground_state": {"method": "r²SCAN+rVV10", "program": "dft", "energy_above_hull_meV_per_atom": 25, "magnetic_order": "antiferromagnetic", "kind_of_order_is_decided_in_this_method": false}, "notes_on_the_results": {"notes": ["In the calculated order, spins are opposed in all of the Pu–Pu pairs at 4.09 Å. The real crystal's pattern can be another.", "It isn't an altermagnet, since a translation takes one spin's atoms to the other's, which makes the two spins' bands the same at every k-point. Of the orders that were searched, the best altermagnet lies within 1 meV per Pu of it, which is too close to rank. That compares the best order of each sort on the structure and k-points of the search's rougher runs, and so leaves out what each gains by relaxing."]}}